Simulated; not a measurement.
{"title": "Diffusion of K through β-W, by vacancies", "series": ["Guests in β-W, on the host's site", "K in elemental metals, on the host's site"], "method": "Plane-wave PAW DFT in our DFT code, in a neutral periodic cell of the ideal crystal, of fixed size, at 0 K, with no zero-point energy or spin–orbit coupling. The learned potentials PET-MAD-S 1.6 and PET-OMat-S 1.0 proposed starting structures, and give none of the values. r²SCAN relaxed them with quicker settings: a 2×2×2 k-mesh, a smearing of 0.2 eV, coarser grids, larger cores for a host's late metals, and plane waves that fade out around 390 eV. r²SCAN's energies are single points at those structures, on a 5×5×5 mesh (interpolated from a coarser one) with that cutoff at 390 eV and a search for lower electronic and magnetic states, and are extrapolated from a smearing of 0.1 eV to none. PBEsol, RPBE and optB86b-vdW gave single points on the coarse mesh, with spin only where r²SCAN has moments and with those structures stretched to each one's own lattice, and take r²SCAN's correction for the mesh.", "search": "As the barrier was high, each potential led a search of its own. In the one that is kept, the potential found 15 forms and tried 88 paths between them. Over both, r²SCAN made 40 relaxations, screened the saddles that could matter by single points, and made 10 climbing-image elastic bands, from bent starts. No saddle's vibrations were calculated. The search allows one vacancy, within 5.1 Å of the guest, and at most one host atom on a wrong site, so it leaves out clusters of vacancies. This is diffusion through the perfect lattice, while in a real film grain boundaries are often much faster.", "definitions": "The migration barrier is the highest saddle of the lowest path found on which the guest can travel without end, over the defect's lowest form. The pair has to travel as a whole, so the vacancy must also get round the guest, or leave it and come back. A binding energy is positive where the two attract. The activation energies are the highest saddle over the lone guest on its site, with and without the cost of making the vacancy, and hold at low temperature while few guests are paired. But where a vacancy costs less than the binding energy, most guests on these sites are paired in equilibrium, so the one with equilibrium vacancies counts from the pair, and equals the migration barrier. Clusters aren't allowed for. A guest that prefers another sort of site has to pay that difference too. A removed host atom joins the host. A relaxation volume is by how much the defect would swell a free crystal, and directions are on the conventional cell's three axes.", "known_errors": "Against measurements, the main method's activation energies were 7% off on average (0.23 eV, and at worst 32% too low, for Pt in Pt) for self-diffusion in 9 metals, and 6% off on average (0.22 eV, and at worst 17% too high, for Al in Zr) for 14 solutes in Ni, W, Ti and Zr. Differences between guests in one host were off by 0.28 eV, which is 74% of their mean size, and 10 of the 11 over 0.3 eV had the right sign. That misses our mark for the differences. The barrier wasn't checked apart from the other terms. In tests, a final mesh 1.6 times as dense moved 9 barriers by 0.01 eV on average (0.4% of their size, and 0.03 eV at most), and 21 vacancies' formation energies by 0.03 eV on average (1.4% of their size, and 0.13 eV at most). Cells of twice the size moved 14 barriers by 0.09 eV on average (3.0% of their size, and 0.39 eV at most), and 12 vacancies' formation energies by 0.07 eV on average (2.3% of their size, and 0.29 eV at most). VASP in our DFT code's place moved 7 barriers by 0.01 eV on average (0.3% of their size, and 0.02 eV at most), and 4 vacancies' formation energies by 0.01 eV on average (0.3% of their size, and 0.02 eV at most). The search can miss a lower path or form. Of 53 routes that a test searched again, twice as hard and with other potentials, 4 ended with a saddle or a resting form over 0.1 eV lower, and 2 with one that much higher, by up to 23% of the barrier. Binding energies are less sure in proportion. The denser mesh moved 7 of them by 0.03 eV on average (9% of their size, and 0.06 eV at most), and the larger cells moved 10 by 0.04 eV (10%, and 0.14 eV at most).", "host": {"name": "β-W", "structure": "A15 (the β phase)", "space_group": "Pm-3n (223)", "r²SCAN lattice constants, Å": [5.054, 5.054, 5.054], "r²SCAN bulk modulus, GPa": 314, "supercell": "128 sites, at least 14.29 Å from their images"}, "values": {"migration barrier, eV": {"r²SCAN": 4.97, "PBEsol": 4.71, "RPBE": 4.65, "optB86b-vdW": 4.62}, "vacancy's formation energy, eV": {"r²SCAN": 3.76, "PBEsol": 3.75, "RPBE": 3.47, "optB86b-vdW": 3.61}, "activation energy with equilibrium vacancies, eV": {"r²SCAN": 5.45, "PBEsol": 5.38, "RPBE": 5.02, "optB86b-vdW": 5.2}, "binding energy of the lowest pair, eV": {"r²SCAN": 3.28, "PBEsol": 3.08, "RPBE": 3.1, "optB86b-vdW": 3.03}, "activation energy at a fixed concentration of vacancies, eV": {"r²SCAN": 1.68, "PBEsol": 1.63, "RPBE": 1.55, "optB86b-vdW": 1.59}, "the path's highest hop that moves the guest": {"in which": "an atom of W moves 2.68 Å and the guest moves 1.46 Å", "its top over the lowest pair, eV": {"r²SCAN": 4.97, "PBEsol": 4.71, "RPBE": 4.65, "optB86b-vdW": 4.62}}, "directions": "That barrier is for travel along [0 1 0] or any equivalent. A vacancy that goes further than 5.1 Å from the guest wasn't tried, and might open more directions at that barrier.", "migration barrier in all three dimensions (an upper bound), eV": {"r²SCAN": 5.45, "PBEsol": 5.15, "RPBE": 5.14, "optB86b-vdW": 5.08}, "agreement": "r²SCAN, PBEsol, RPBE and optB86b-vdW put the migration barrier from 4.62 to 4.97 eV, a spread of 7% of r²SCAN's value."}, "rates": {"about": "Each is log₁₀ of a rate in s⁻¹, as ν exp(−E/kT) with that functional's energy. ν is 3.2 THz, the frequency in a sine-shaped well of the limiting hop's r²SCAN height, length and mass. That leaves out the entropy and the number of equivalent hops, which can add two or more decades, and an error of 0.1 eV is 0.75 decades at 400 °C.", "one pair's passages over the highest saddle": {"100 °C": {"r²SCAN": -54.6, "PBEsol": -51.1, "RPBE": -50.3, "optB86b-vdW": -50.0}, "400 °C": {"r²SCAN": -24.7, "PBEsol": -22.7, "RPBE": -22.3, "optB86b-vdW": -22.1}, "800 °C": {"r²SCAN": -10.8, "PBEsol": -9.6, "RPBE": -9.3, "optB86b-vdW": -9.2}}, "one guest atom's, with equilibrium vacancies": {"100 °C": {"r²SCAN": -61.1, "PBEsol": -60.1, "RPBE": -55.3, "optB86b-vdW": -57.7}, "400 °C": {"r²SCAN": -28.3, "PBEsol": -27.8, "RPBE": -25.1, "optB86b-vdW": -26.4}, "800 °C": {"r²SCAN": -13.1, "PBEsol": -12.8, "RPBE": -11.1, "optB86b-vdW": -11.9}}}, "the lowest form, in r²SCAN": {"form": "The guest lies off the sites, 1.26 Å from the nearest. Empty sites: W (1.3 Å from the guest), W (1.3 Å from the guest).", "guest's nearest atoms' distances, Å": {"W": [2.67, 2.67, 2.99, 2.99, 2.99, 2.99]}, "guest's Bader charge, e": 0.54, "guest's Bader volume, Å³": 14.0, "guest's moment, μB": 0.0, "relaxation volume, Å³": -0.4, "atoms around the guest (x y z from it, Å)": "W 0.00 0.00 2.67; W 0.00 0.00 -2.67; W 0.00 2.69 1.30; W 0.00 2.69 -1.30; W 0.00 -2.69 -1.30; W 0.00 -2.69 1.30; W 2.48 2.51 0.00; W 2.48 -2.51 0.00"}, "the highest saddle, in r²SCAN": {"on a hop in which": "an atom of W moves 2.68 Å and the guest moves 1.46 Å", "guest's nearest atoms' distances, Å": {"W": [2.48, 2.77, 2.97, 2.98, 3.01, 3.01, 3.01, 3.08, 3.1, 3.22]}, "guest's Bader charge, e": 0.44, "guest's Bader volume, Å³": 12.7, "guest's moment, μB": 0.0, "relaxation volume, Å³": 1.7, "atoms around the guest (x y z from it, Å)": "W -2.43 -0.07 0.50; W 2.74 -0.02 0.40; W 1.50 2.53 0.39; W 1.52 1.26 -2.23; W -1.03 2.69 -0.86; W 1.51 -2.57 0.39; W 1.62 -1.31 -2.18; W -1.03 -2.75 -0.92; W -1.03 -0.03 2.92; W -1.03 2.55 1.68; W -1.07 -1.06 -2.87; W -1.03 -2.60 1.65; W 1.49 1.25 2.91"}, "path": {"about": "Energies here are r²SCAN's with the quicker settings, over form A, which is the lowest with the final ones. These hops can be repeated without end, and each round advances the guest by 2.53 Å along [0 1 0] on average.", "forms": {"A": {"energy, eV": 0.0, "form": "The guest lies off the sites, 1.26 Å from the nearest. Empty sites: W (1.3 Å from the guest), W (1.3 Å from the guest)."}, "B": {"energy, eV": 1.94, "form": "The guest lies off the sites, 1.32 Å from the nearest. Empty sites: W (1.3 Å from the guest), W (1.5 Å from the guest)."}, "C": {"energy, eV": 3.29, "form": "The guest is on a site of W, 0.06 Å from its centre. Empty site: W (4.7 Å from the guest)."}, "D": {"energy, eV": 3.01, "form": "The guest is on a site of W, 0.68 Å from its centre. Empty site: W (2.4 Å from the guest)."}}, "hops": [{"from": "A", "to": "B", "in which": "an atom of W moves 3.21 Å and the guest moves 1.44 Å", "top, eV": 4.64}, {"from": "B", "to": "C", "in which": "an atom of W moves 2.68 Å and the guest moves 1.46 Å", "top, eV": 4.94}, {"from": "C", "to": "D", "in which": "an atom of W moves 2.17 Å", "top, eV": 4.97}, {"from": "D", "to": "D", "in which": "the guest moves 1.73 Å", "top, eV": 3.19}, {"from": "D", "to": "C", "in which": "an atom of W moves 2.17 Å", "top, eV": 4.97}, {"from": "C", "to": "B", "in which": "an atom of W moves 2.68 Å and the guest moves 1.46 Å", "top, eV": 4.94}, {"from": "B", "to": "A", "in which": "an atom of W moves 3.21 Å and the guest moves 1.44 Å", "top, eV": 4.64}]}, "run_times": ["r²SCAN relaxation of the perfect supercell, in our DFT code (128 atoms): 149 s on 16 vCPUs (AMD EPYC).", "r²SCAN single points at the full cutoff, on the fine mesh with a search for lower electronic states, and on the coarse mesh, in our DFT code, 2 runs (127 to 128 atoms): 1,585 to 1,845 s each on 16 vCPUs (AMD EPYC).", "single points in PBEsol, RPBE, optB86b-vdW, in our DFT code, 2 runs (127 to 128 atoms): 244 to 515 s each on 8 vCPUs (AMD EPYC, Intel Xeon).", "relaxations of a reference crystal or molecule in each functional, in our DFT code, 6 runs (1 to 8 atoms): 4 to 27 s each on 8 vCPUs (AMD EPYC, Intel Xeon).", "a search for forms and paths with the learned potential PET-OMat-S 1.0, which only proposes structures (127 atoms): 665 s on 8 vCPUs (Intel Xeon).", "a stretch of the search for the lowest path, which is many r²SCAN relaxations and elastic bands, in our DFT code, 2 runs (127 atoms): 251 to 268 s each on one H100.", "a search for forms and paths with the learned potential PET-MAD-S 1.6, which only proposes structures (127 atoms): 2,876 s on 8 vCPUs (AMD EPYC).", "r²SCAN single points at the full cutoff, on the fine mesh with a search for lower electronic states, and on the coarse mesh, in our DFT code, 5 runs (127 to 128 atoms): 40 to 52 s each on one H100.", "single points in PBEsol, RPBE, optB86b-vdW, in our DFT code, 2 runs (127 to 128 atoms): 14 to 29 s each on one H100.", "a search for single sites' forms with the learned potential PET-OMat-S 1.0, which only proposes structures, 2 runs (127 to 128 atoms): 97 to 519 s each on 4 vCPUs (AMD EPYC).", "r²SCAN relaxations of one site, in our DFT code, 2 runs (127 to 128 atoms): 504 to 580 s each on 8 vCPUs (AMD EPYC 9755, Intel Xeon)."]}